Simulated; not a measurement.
{"formula": "Fr2Ni3Se4", "space_group": "Fmmm", "property": "electric field gradients and quadrupole couplings", "method": {"name": "r²SCAN+rVV10", "program": "our DFT code", "known_error": "In our tests on 74 crystals, 83 quadrupole couplings of various elements lay typically 10% from the measured ones, and within 25% four times in five, though small ones can be far off."}, "notes": ["The gradients are for atoms at rest. Vzz is the tensor's principal value of largest size. A coupling is the size of eQVzz/h, for the isotope's tabulated quadrupole moment Q (Stone, IAEA, INDC(NDS)-0833, 2021). A site's number counts its element's sites in the structure's order.", "We haven't compared a gradient at Fr with measurement, so the known error doesn't cover it.", "The values leave out spin–orbit coupling.", "The remaining notes are on the crystal's structure and ground state.", "Nearly all the compounds of Fr from which the hull is built are copies of like elements' compounds, so a missing competing phase is likelier than usual."], "caution": "Some of these results are doubtful; see the notes after them.", "structure": {"cell": {"a": 6.196, "b": 10.572, "c": 14.85}, "sites": [["Fr", "8i", 0, 0, 0.339], ["Ni", "4a", 0, 0, 0], ["Ni", "8e", 0.25, 0.25, 0], ["Se", "16m", 0, 0.1675, 0.1014]], "relaxed_in": "r²SCAN+rVV10", "starting_structure": "a guess, made by putting other elements into another crystal's structure, with its cell estimated from like compounds, by learned potentials and a fit to DFT's volumes"}, "values": {"sites": {"Fr": {"Vzz_1e21_V_per_m2": -13.0, "asymmetry": 0.54}, "Ni1": {"Vzz_1e21_V_per_m2": -11.7, "asymmetry": 0.41, "Vzz_axis": "along a", "isotope": "61Ni", "quadrupole_coupling_size_MHz": 45.9, "highest_NQR_line_MHz": 23.6}, "Ni2": {"Vzz_1e21_V_per_m2": -12.3, "asymmetry": 0.37, "Vzz_axis": "at 89° to its shortest bond (to Se)", "isotope": "61Ni", "quadrupole_coupling_size_MHz": 48.2, "highest_NQR_line_MHz": 24.6}, "Se": {"Vzz_1e21_V_per_m2": -2.49, "asymmetry": 0.28}}}, "ground_state": {"method": "r²SCAN+rVV10", "program": "our DFT code", "energy_above_hull_meV_per_atom": 0, "magnetic_order": "none"}, "notes_on_the_results": {"notes": ["By Löwdin's projections, Ni1's d orbitals hold 8.87 electrons, and dxy + dx²−y² − (dxz + dyz)/2 − dz² is −0.66, with z along the axis of Vzz; Ni2's d orbitals hold 8.87 electrons, and dxy + dx²−y² − (dxz + dyz)/2 − dz² is −0.67, with z along the axis of Vzz. These counts move charge from anions to cations, so they compare only between sites with like neighbours, and to about 0.03 electron. A positive imbalance makes Vzz more positive, but uneven p orbitals, which aren't counted, often outweigh it.", "The gradient at Ni1 and Ni2 is less sure than the known error says. In our repeats of gradients over 0.3 × 10²¹ V/m² that passed our other checks, our DFT code's and VASP's sizes differed by over a quarter at 17 of 48 sites of Ni and 12 of 44 of Ir, against 4% of all others.", "The remaining notes are on the crystal's structure and ground state.", "At its size, the gap in r²SCAN+rVV10 is typically 20 to 40% too narrow, by our tests, and can be under half the real one."]}, "run_times": {"this_property": ["Our DFT code, r²SCAN+rVV10 single point with electric field gradients (9 atoms, 192 k-points): 71 s on 4 vCPUs (Intel Xeon).", "Our DFT code, r²SCAN+rVV10 single point (9 atoms, 192 k-points): 83 s on 4 vCPUs (Intel Xeon).", "Together these used 10 vCPU-minutes."]}}